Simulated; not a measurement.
{"formula": "CdZnTe2", "space_group": "R3m", "property": "self-trapping of a carrier as a small polaron", "of": {"carrier": "hole"}, "method": {"name": "r²SCAN+rVV10 supercell at one k-point, searched from several distortions in PBEsol, with the carrier's self-interaction avoided by taking its energy from an orbital of the distorted, neutral cell and its forces from a run with a twentieth of it", "program": "VASP 6.6.1, with our DFT code for the permittivities", "known_error": "In 34 cases in oxides and halides, of which only three were free holes, it agreed with measurement on whether a carrier traps itself."}, "notes": ["A starting distortion around a single atom was calculated for Te, and for no other element.", "The values leave out spin–orbit coupling.", "The remaining notes are on the crystal's structure and ground state.", "The gap in r²SCAN+rVV10 is typically 20 to 30% too narrow, by our tests.", "With spin–orbit coupling a gap in r²SCAN+rVV10 is usually too narrow, so it needn't be nearer the real one than the gap without."], "values": {"trapping_energy_eV": 0.0}, "structure": {"cell": {"a": 4.446, "c": 21.933}, "sites": [["Cd", "3a", 0, 0, 0], ["Zn", "3a", 0, 0, 0.4977], ["Te", "3a", 0, 0, 0.128], ["Te", "3a", 0, 0, 0.6176]], "relaxed_in": "r²SCAN+rVV10", "starting_structure": "a calculated one from the Alexandria database"}, "ground_state": {"method": "r²SCAN+rVV10", "program": "our DFT code", "energy_above_hull_meV_per_atom": 21, "magnetic_order": "none"}, "notes_on_the_results": {"notes": ["The supercell has 48 atoms, and its images lie 11.8 Å apart. In that cell, at one mean-value k-point, away from Γ, VASP relaxed four starting distortions with PBEsol, in which none bound the hole, and then the likeliest of them with r²SCAN+rVV10. In r²SCAN+rVV10, at that k-point, the undistorted cell's highest filled orbital is 80% on Te, 12% on Cd and 8% on Zn, counting only what lies within spheres about the atoms.", "No self-trapped hole was found. From the likeliest starting structure it spread too far to count as localised in both functionals, even when the forces that it exerts on the atoms were artificially increased. So the trapping energy is given as 0. A large polaron, wider than the cell, isn't ruled out.", "The remaining notes are on the crystal's structure and ground state.", "Another structure of this formula, one from the Materials Project in space group I-42d, lies 18 meV per atom below the crystal."]}, "run_times": {"this_property": ["Our DFT code, r²SCAN single point, 2 runs (4 atoms): 6 s (108 k-points) and 7 s (338 k-points) on 4 vCPUs (AMD EPYC).", "Our DFT code, r²SCAN single point with band energies, 2 runs (4 atoms, 108 k-points): 4 s (bands at 3 k-points) and 8 s (bands at 68 k-points) on 4 vCPUs (AMD EPYC).", "Our DFT code, r²SCAN DFPT Γ-point phonons, permittivity and Born charges with their ground state (4 atoms, 196 k-points, 784-point k-mesh for the density and further k-points of its own for the field's response): 33 s on 16 vCPUs (AMD EPYC)."]}}